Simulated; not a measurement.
{"formula": "WRuP", "space_group": "Pnma", "property": "electric field gradients and quadrupole couplings", "method": {"name": "r²SCAN", "program": "dft", "known_error": "In our tests on 74 crystals, 83 quadrupole couplings of various elements lay typically 10% from the measured ones, and within 25% four times in five, though small ones can be far off."}, "notes": ["The gradients are for atoms at rest. Vzz is the tensor's principal value of largest size. A coupling is the size of eQVzz/h, for the isotope's tabulated quadrupole moment Q (Stone, IAEA, INDC(NDS)-0833, 2021).", "Spin–orbit coupling is left out, which can move the gradients at and beside W. In our tests it moved some heavy elements' by next to nothing, and Bi's in Bi₂Se₃ by over half.", "We haven't compared a gradient at W with measurement, so the known error doesn't cover it."], "caution": "Some of these results are doubtful; see the notes after them.", "structure": {"cell": {"a": 5.935, "b": 3.894, "c": 6.974}, "sites": [["W", "4c", 0.0257, 0.25, 0.1701], ["Ru", "4c", 0.139, 0.25, 0.5716], ["P", "4c", 0.2526, 0.25, 0.883]], "relaxed_in": "r²SCAN", "starting_structure": "a calculated one from the Alexandria database"}, "values": {"sites": {"W": {"Vzz_1e21_V_per_m2": -16.4, "asymmetry": 0.28}, "Ru": {"Vzz_1e21_V_per_m2": -2.76, "asymmetry": 0.66, "Vzz_axis": "at 49° to its shortest bond (to P)", "isotope": "101Ru", "quadrupole_coupling_size_MHz": 30.7, "highest_NQR_line_MHz": 8.58}, "P": {"Vzz_1e21_V_per_m2": 2.73, "asymmetry": 0.41}}}, "ground_state": {"method": "r²SCAN", "program": "dft", "energy_above_hull_meV_per_atom": 58, "magnetic_order": "none"}, "notes_on_the_results": {"notes": ["By Löwdin's projections, Ru's d orbitals hold 7.48 electrons, and dxy + dx²−y² − (dxz + dyz)/2 − dz² is −0.05, with z along the axis of Vzz. These counts move charge from anions to cations, so they compare only between sites with like neighbours, and to about 0.03 electron. A positive imbalance makes Vzz more positive, but uneven p orbitals, which aren't counted, often outweigh it.", "At W and P, a coarser mesh of k-points may change the gradient by up to a quarter, or by 0.04 × 10²¹ V/m² where it is small."]}, "run_times": {"this_property": ["r²SCAN single point with electric field gradients (12 atoms, 1,176 k-points): 19 s on 16 vCPUs (AMD EPYC).", "r²SCAN single point with electric field gradients (12 atoms, 540 k-points): 23 s on 4 vCPUs (AMD EPYC).", "r²SCAN single point (12 atoms, 540 k-points): 34 s on 4 vCPUs (AMD EPYC).", "Together these used 8.9 vCPU-minutes."]}}